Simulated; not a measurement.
{"formula": "CaZn2F6", "space_group": "P-31m", "property": "spin–orbit splittings at the band edges", "method": {"name": "r²SCAN with spin–orbit coupling", "program": "dft", "known_error": "In our tests on 11 semiconductors with no atom heavier than tellurium, r²SCAN's split-off energies were typically 5% under the measured ones (in Carrier and Wei, arXiv:cond-mat/0403409), while its gaps are usually too narrow, and its spin splittings have had only one test against measurement (Sakano et al., arXiv:1205.3005)."}, "notes": ["The bands, and so the gap, were made self-consistent with spin–orbit coupling, with no atom moved.", "The crystal has an inversion, which with time reversal keeps every level twofold, so no band's spins are split.", "Coordinates of k are in the reciprocal axes of the conventional cell.", "The remaining notes are on the crystal's structure and ground state.", "The gap of a halide in r²SCAN is typically 25 to 35% too narrow, by our tests."], "values": {"r²SCAN_gap_without_the_coupling_eV": 5.48, "r²SCAN_gap_with_the_coupling_eV": 5.48, "valence_top_at": "near k = (0.67, −0.33, 0.1)", "conduction_bottom_at": "Γ", "valence_spin_splitting_meV": 0, "valence_spin_splitting_coefficient_α_eV_Å": 0, "conduction_spin_splitting_meV": 0, "conduction_spin_splitting_coefficient_α_eV_Å": 0}, "structure": {"cell": {"a": 5.25, "c": 4.883}, "sites": [["Ca", "1a", 0, 0, 0], ["Zn", "2d", "1/3", "2/3", 0.5], ["F", "6k", 0.3516, 0, 0.2746]], "relaxed_in": "r²SCAN", "starting_structure": "a calculated one from the Alexandria database"}, "ground_state": {"method": "r²SCAN", "program": "dft", "energy_above_hull_meV_per_atom": 17, "magnetic_order": "none"}, "notes_on_the_results": {"notes": ["Without the coupling, neither edge is a threefold level that lies clear of the other bands, so no split-off energy is given."]}, "run_times": {"this_property": ["r²SCAN+SOC single point with band energies (9 atoms, 96 k-points, with a search for the band edges over many further k-points): 7 s on 16 vCPUs (AMD EPYC)."]}}